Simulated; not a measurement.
{"material": "amorphous Nb₇₈La₂₂ oxide", "nominal_atomic_percent": {"La": 6.71, "Nb": 23.78, "O": 69.51}, "how_its_cells_were_made": "The learned potential PET-MAD-S 1.6 cooled 6 melts of about 98 atoms (starting temperature 3300 to 3900 K) at 72 to 86 K/ps, with its pressure corrected to DFT's, to 45% of their starting temperature, and then to 300 K in a few ps. VASP, in r²SCAN+rVV10 without spin, then relaxed each glass's atoms and volume at 0 K. Springs kept the hot anions from pairing. So fast a quench leaves more disorder than a real glass has, and the composition may really crystallise or unmix.", "cell": "Number 2 of 6. One cell's values scatter about the glass's.", "atoms_in_the_cell": {"La": 6, "Nb": 24, "O": 69}, "structure": {"method": "A learned potential's quench, last relaxed in r²SCAN+rVV10 by our DFT code.", "cubic_cell_side_angstrom": 11.076, "positions_angstrom": {"La": [[9.8, 3.94, 10.0], [0.18, 9.05, 7.52], [0.9, 8.72, 0.31], [2.01, 2.36, 0.5], [8.67, 0.74, 1.91], [8.42, 6.74, 1.59]], "Nb": [[5.9, 7.82, 9.51], [1.38, 2.31, 8.18], [8.89, 9.24, 10.07], [8.08, 3.67, 4.74], [6.86, 3.53, 0.51], [6.44, 10.79, 7.43], [10.69, 4.78, 6.62], [4.25, 5.81, 0.95], [10.06, 1.47, 6.03], [0.46, 10.56, 3.47], [6.07, 5.67, 3.79], [8.41, 6.82, 7.1], [7.36, 9.15, 4.13], [2.57, 4.86, 4.18], [3.34, 10.53, 9.52], [3.42, 8.88, 6.61], [3.5, 8.64, 3.13], [2.91, 1.3, 5.4], [5.11, 0.87, 2.71], [1.83, 5.79, 9.59], [0.5, 7.28, 4.56], [10.56, 3.77, 2.67], [4.74, 5.77, 7.15], [4.79, 2.57, 8.59]], "O": [[4.17, 5.32, 3.16], [5.19, 6.35, 10.43], [7.97, 7.92, 5.68], [8.32, 2.45, 0.13], [10.43, 6.84, 6.19], [2.93, 3.03, 9.2], [7.96, 5.43, 3.61], [4.66, 9.11, 10.03], [10.86, 10.58, 1.77], [5.48, 4.14, 7.69], [2.59, 6.67, 0.05], [7.86, 4.97, 10.91], [1.1, 4.44, 7.81], [1.04, 1.72, 6.22], [6.41, 2.07, 1.91], [0.72, 7.17, 9.26], [2.77, 3.07, 4.55], [4.3, 10.16, 2.47], [10.63, 9.83, 9.67], [5.84, 6.26, 5.51], [0.35, 2.12, 9.66], [9.71, 5.48, 8.15], [4.62, 1.1, 4.51], [7.02, 10.35, 5.74], [10.21, 0.71, 4.22], [5.67, 3.24, 10.21], [8.71, 2.96, 3.05], [2.27, 6.93, 3.8], [4.3, 8.64, 4.86], [7.33, 7.93, 10.68], [2.06, 0.59, 8.48], [9.76, 8.14, 0.32], [6.1, 5.15, 1.66], [3.41, 5.74, 8.52], [1.72, 9.12, 2.66], [6.8, 6.58, 8.1], [2.48, 9.18, 8.4], [9.14, 8.12, 8.26], [4.22, 7.55, 1.85], [3.49, 4.23, 0.68], [0.93, 4.52, 10.61], [8.25, 2.04, 5.72], [9.95, 4.89, 1.39], [3.77, 1.59, 1.76], [2.32, 10.63, 11.02], [4.68, 10.38, 7.49], [4.46, 0.95, 9.68], [2.62, 10.53, 5.92], [8.9, 9.24, 3.29], [6.75, 10.7, 3.07], [3.54, 5.26, 5.88], [6.33, 1.54, 7.88], [1.32, 4.35, 2.77], [4.74, 7.77, 7.59], [1.0, 5.38, 5.27], [10.53, 6.9, 3.18], [10.93, 2.31, 1.65], [10.28, 3.68, 4.84], [9.89, 0.0, 7.02], [8.51, 4.94, 6.15], [1.84, 0.67, 3.7], [6.23, 3.83, 4.48], [0.17, 9.19, 4.87], [8.27, 10.62, 11.03], [1.97, 7.83, 6.27], [3.66, 2.04, 6.97], [6.59, 7.62, 3.23], [10.27, 2.9, 7.41], [7.1, 9.61, 8.72]]}}, "density": {"method": "The volume that VASP's r²SCAN+rVV10 gave after the learned potential's quench.", "known_error": "It was 4% from the measured density (root mean square) in 45 oxide glasses and dense films.", "g_per_cm3": 5.09}, "thermal_conductivity": {"method": "Calculated by the harmonic theory of Allen and Feldman, in r²SCAN+rVV10 without spin, by our plane-wave PAW DFT code. That relaxed the cell's atoms again at its volume, to 0.003 eV/Å, and found its force constants by perturbation theory, at 500 eV and Γ. They were interpolated to 4×4×4 wavevectors, with the long-ranged forces of the Born charges. A mode's diffusivity sums its couplings to the others by the heat flux, and we gave that sum's delta function a Gaussian's standard deviation of 1.1 meV, which is four spacings of the lower half of the modes. The modes have Bose–Einstein statistics, and the structure is frozen at every temperature. Anharmonicity, the long free paths of sound waves, any electrons' heat and a film's interfaces are left out.", "known_error": "It usually reads low, and it failed its check on films. For about 55 bulk oxide glasses at room temperature, it gave a median 0.8 of the measured value, and 0.65 to 1.1 for eight in ten. About a quarter of those were measured as diffusivities, which we multiplied by our own heat capacities. For 19 oxide and nitride films the median was 0.8 too, but that range was 0.5 to 1.6, and it predicted the changes between one laboratory's films no better than assuming none. In–Zn and In–Ga–Zn oxides read 0.45 to 0.75, and no oxide of Hf or Zr could be checked. Other temperatures are nearly unchecked, and the cold values can be much lower still, as Si₃N₄'s was at 100 K.", "at_300_k_w_per_m_k": 0.805, "along_x_y_and_z_at_300_k_w_per_m_k": [0.826, 0.882, 0.707], "by_temperature_w_per_m_k": {"100 K": 0.422, "150 K": 0.572, "200 K": 0.676, "250 K": 0.751, "300 K": 0.805, "400 K": 0.875, "500 K": 0.916, "600 K": 0.941}}, "dielectric_response": {"method": "Perturbation theory in r²SCAN+rVV10 by our DFT code, on a shifted 2×2×2 mesh, with the ions' part from the harmonic modes at Γ. One soft mode can dominate that part in a cell.", "known_error": "These weren't themselves checked against measurements. In 356 oxide cells both constants were a median 2% above those of a method in VASP, whose static constant erred by about 25% against measured oxides. That one was 1.6 to 1.8 times too high for five of nine films with much La or Zr, and only 0.4 to 0.6 of the four highest measured constants, those of Nb₂O₅, SrTa₂O₆, LaLuO₃ and a bismuth borate.", "electronic_dielectric_constant": 4.76, "static_dielectric_constant": 31.9, "mean_born_charges_e": {"La": 4.72, "Nb": 6.19, "O": -2.56}}, "run_times": ["r²SCAN+rVV10 relaxation, perturbation theory with a field and Allen–Feldman sums in our DFT code (99 atoms): 548 s on 16 vCPUs (AMD EPYC)."]}